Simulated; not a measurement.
{"formula": "Tl2CuNpCl8", "space_group": "P2/m", "property": "refractive index and optical absorption", "method": {"name": "r²SCAN+rVV10 by independent particles, moved to HSE06's gap, without excitons, local fields, phonons or spin–orbit coupling", "program": "dft", "known_error": "We have no test on magnets, and in our tests on 54 other crystals with direct gaps over 1.2 eV, it missed the refractive index measured below the gap by 3% on average."}, "notes": ["Spin–orbit coupling, which is left out, splits a partly filled f shell, and may change the gap and this spectrum markedly.", "The onsets share the error of HSE06's gap. We have no test on such magnets, and in our tests on four magnetic dioxides of actinides HSE06 missed the measured gap by 0.3 eV on average.", "The remaining notes are on the crystal's structure and ground state.", "r²SCAN binds monovalent Cu in halides too weakly against divalent Cu and the metal, by 0.3 to 0.5 eV for each Cu atom in our tests against measurement. So it makes the real CuCl, CuBr and CuI unstable, and halides with less Cu too stable.", "A partly filled 5f shell has several states in r²SCAN, and a calculation can end in one that is up to 0.1 eV per atom above the lowest, with another gap and another ranking of the magnetic orders.", "The ground state's moments on neptunium are the spins alone, without the orbital moments that spin–orbit coupling brings. The real moments on neptunium, and their order, may be quite different, or they may vanish.", "r²SCAN puts the filled 5f levels of neptunium too high and the empty ones too low, so the real gap may be much wider than r²SCAN's, as it was by 1.5 to 2 eV in our tests of three dioxides.", "r²SCAN+rVV10 can choose the wrong magnetic order, or give one to a crystal that really has none."], "caution": "Some of these results are doubtful; see the notes after them.", "values": {"refractive_index_at_long_wavelengths": 2.0, "electronic_permittivity": 4.02, "refractive_index_at_589_nm": 2.24, "refractive_index_at_589_nm_by_polarisation": {"at 39° from c": 2.11, "along b": 2.19, "at 41° from a": 2.41}, "birefringence_at_long_wavelengths": 0.176, "birefringence_at_589_nm": 0.305, "abbe_number": null, "onset_of_direct_absorption_at_1_per_μm_eV": 1.88, "onset_above_band_gap_eV": 0.1, "onset_of_direct_absorption_at_10_per_μm_eV": 3.16, "direct_absorption_at_589_nm_per_μm": 2.6, "efficiency_of_an_ideal_solar_cell_0.5_μm_thick_by_direct_absorption_percent": 23.9}, "structure": {"cell": {"a": 6.96, "b": 7.83, "c": 6.368, "beta": 91.8}, "sites": [["Tl", "2i", 0, 0.2231, 0], ["Cu", "1g", 0.5, 0, 0.5], ["Np", "1h", 0.5, 0.5, 0.5], ["Cl", "2m", 0.2184, 0, 0.3373], ["Cl", "2n", 0.1707, 0.5, 0.2955], ["Cl", "4o", 0.3821, 0.2541, 0.7439]], "relaxed_in": "r²SCAN+rVV10", "starting_structure": "a calculated one from the Alexandria database"}, "ground_state": {"method": "r²SCAN+rVV10", "program": "dft", "energy_above_hull_meV_per_atom": 92, "magnetic_order": "antiferromagnetic"}, "notes_on_the_results": {"notes": ["Every transition is moved up by 1.21 eV, which makes the least direct gap 1.79 eV, as in HSE06. That is also its band gap.", "The transition across r²SCAN+rVV10's least direct gap is forbidden or nearly so: its Kane energy 2|p|²/m is under 0.01 eV. No transition at that point up to 3.0 eV higher has a mean Kane energy of 1 eV.", "Some polarisation reaches 1 per μm at 1.84 eV, and at 2.12 eV all of them do, a spread of 0.28 eV. The first polarisation lies along b and the last at 41° from a, 90° apart.", "Up to 9 eV, the mean ε₂, smoothed by 0.1 eV, has peaks of 1.4 at 2.3 eV, 1.4 at 3.3 eV, 3.2 at 6.4 eV and 4.7 at 7.4 eV.", "Light of 589 nm lies above the direct gap, so the index there is the real part of a complex one, which we haven't tested and which can change fast with the wavelength. The mean index doesn't rise from 656 nm to 486, where it is 2.26 and 1.97, so it has no Abbe number.", "Sunlight (AM1.5G) offers 20.0 mA/cm² above the band gap of 1.79 eV, of which a film 500 nm thick on a mirror, with no reflection at its front, absorbs 17.5. With only the radiative loss of a perfect absorber with that gap, a film's efficiency would be 23.9%. That is as uncertain as the absorption near the edge.", "The shift exceeds the gap that it corrects, so the strength of the absorption near the edge is uncertain. Where that absorption is strong, the index is uncertain too, even at long wavelengths. In a magnet one shift for all transitions is crude, and those within an ion's own shell, which colour many such crystals, are missing. With Tl and Np, spin–orbit coupling could lower the edge by anything from almost nothing to about 1.2 eV, and no value from this spectrum is corrected for that. If p, d or f levels of Tl and Np form a band edge, spin–orbit coupling mixes them, which can brighten a weak or forbidden transition, though not one that parity forbids, and can shrink the spread between polarisations. r²SCAN+rVV10 misplaces the f levels of Np, so the transitions from or to them are unreliable.", "The remaining notes are on the crystal's structure and ground state.", "The crystal's relaxation moved far from the starting structure."]}, "run_times": {"this_property": ["HSE06 single point with band energies, with its SCF unconverged (24 atoms, 12 k-points, bands at 8 k-points, spin-polarised): 2.1 min on 32 vCPUs (Intel Xeon).", "HSE06 single point with band energies, 2 runs (24 atoms, 12 k-points, bands at 8 k-points, spin-polarised): 12 to 15 min each on 32 vCPUs (Intel Xeon).", "PBEsol+U single point, 2 runs (24 atoms, 4 k-points, spin-polarised): 39 s to 3.0 min each on 4 vCPUs (Intel Xeon).", "PBEsol+U search for the lowest filling of the orbitals (24 atoms, 4 k-points, spin-polarised, light settings): 2.7 min on 4 vCPUs (Intel Xeon).", "r²SCAN+rVV10 single point with independent-particle optics, 2 runs (24 atoms, 54 k-points, spin-polarised): 3.8 min (1 k-point for the optics, 62 empty bands) and 57 min (146 empty bands, k·p interpolation between the k-points) on 16 vCPUs (Intel Xeon).", "Together these used 33 vCPU-hours."]}}